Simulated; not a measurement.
{"material": "amorphous La₄₉Zr₃₀Al₂₁ oxide", "family": "amorphous high-κ oxides", "design": {"base": "La", "second": "Al", "second_percent": 21, "third": "Zr", "third_percent": 30, "fourth": null, "fourth_percent": 0, "nitrogen": 0}, "nominal_atomic_percent": {"Al": 7.92, "La": 18.49, "O": 62.26, "Zr": 11.32}, "method": "One cell of this glass, which learned potentials quenched from the melt and DFT then relaxed. One cell's values scatter about the glass's. Springs kept the hot anions from pairing. So fast a quench leaves more disorder than a real glass has, and the composition may really crystallise or unmix. VASP then calculated the cells in r²SCAN+rVV10 at one k-point, without spin. A cell counts as relaxed if no force is over 0.15 eV/Å. A learned potential proposes how the ions follow a strain or a field, and directions in which it slides are pinned. That can leave one cell's modulus a fifth too high. The moduli are Voigt's averages, an upper bound. Neighbours are counted within 1.32 times the cation's usual distance to its three nearest anions, and their means are over the cations. The mean bond length averages each kind of bond's median. The formation energy is from the elements' crystals and molecules, whose runs had their own cutoff and k-meshes, with no correction. The electrons' responses are plain r²SCAN's. The spectrum is of independent electrons on a finer mesh, with the empty bands raised by HSE06's shift. Tauc's line is fitted where α is 30,000 to 200,000 per cm, and no gap is given where it ends well below the cells' lowest transitions. The index is at 633 nm, from ε∞ in a finite field, with that spectrum's dispersion.", "check_against_measurements": {"summary": "Against measurements on dense films and bulk glasses of oxides and oxynitrides, this method's mean error, and its root-mean-square error in a change, were: density 1% low and 5% (45 cases); Young's modulus 18% low and 21% (29 cases); index 1% high and 3% (34 cases); dielectric constant κ 3% low and 37% (76 cases); Tauc gap 13% low and 23% (31 cases, and 1 with no value). Over amorphous materials of all sorts, they were 1% high and 2% for 50 bond lengths, and 1% high and 13% for 53 coordination numbers. No formation energy or thermal conductivity was compared.", "properties": {"density": {"bar": "met", "least_change_taken_as_resolved": "12%"}, "Young's modulus": {"bar": "missed, with an error in a change of 21% (23% among films), against a bar of 11% and 64% for predicting no change", "least_change_taken_as_resolved": "26%"}, "refractive index": {"bar": "missed, with an error in a change of 4.1% among films, against a bar of 3.5% and 19% for predicting no change", "least_change_taken_as_resolved": "7%"}, "dielectric constant κ": {"bar": "missed, with an error in a change of 37% (45% among films), against a bar of 15% and 90% for predicting no change", "least_change_taken_as_resolved": "57%"}, "Tauc gap": {"bar": "missed, with an error in a change of 23%, against a bar of 9% and 39% for predicting no change", "least_change_taken_as_resolved": "26%"}, "mean bond length": {"bar": "missed, with an error in a change of 2.7% among films, against a bar of 2% and 22% for predicting no change", "least_change_taken_as_resolved": "4%"}, "mean coordination number": {"bar": "missed, with an error in a change of 13% (15% among films), against a bar of 10% and 69% for predicting no change", "least_change_taken_as_resolved": "17%"}}}, "known_limit": "In the comparison with measurements, five of nine films with much La or Zr had a calculated κ of 1.6 to 1.8 times the measured one, though two of LaLuO₃ had a third too little. So a rise in κ that comes from adding either may not be real.", "atoms_in_the_cell": {"Al": 8, "La": 18, "O": 61, "Zr": 11}, "density_g_per_cm3": 5.451, "youngs_modulus_gpa": 95.503, "mean_coordination": 6.135, "mean_bond_length_angstrom": 2.278, "formation_energy_ev_per_atom": -3.622, "bulk_modulus_gpa": 83.918, "shear_modulus_gpa": 36.443, "failures": [], "structure_from_the_learned_potential": {"cubic_cell_side_angstrom": 11.266, "positions_angstrom": {"Al": [[0.807, 3.577, 7.621], [5.632, 8.403, 3.9], [8.964, 1.709, 1.736], [5.521, 7.41, 6.822], [11.251, 8.304, 2.585], [10.148, 10.43, 0.569], [2.749, 9.219, 3.558], [8.855, 4.265, 7.51]], "La": [[8.112, 9.841, 8.206], [9.227, 3.482, 4.329], [8.654, 10.796, 4.204], [8.441, 7.091, 5.1], [6.997, 6.111, 9.649], [1.434, 5.78, 4.027], [5.1, 4.472, 7.226], [3.663, 6.989, 0.648], [10.422, 7.271, 10.159], [9.696, 2.469, 9.959], [3.735, 10.698, 6.331], [0.152, 8.971, 6.106], [0.985, 0.629, 3.42], [7.111, 7.971, 1.271], [5.996, 3.327, 0.203], [5.507, 5.165, 3.296], [5.163, 0.606, 3.113], [3.384, 2.072, 9.227]], "O": [[10.244, 3.096, 7.553], [2.879, 8.877, 8.09], [1.552, 6.944, 6.047], [10.019, 0.93, 0.543], [8.835, 4.728, 9.194], [2.665, 3.729, 7.407], [4.725, 1.266, 11.229], [7.983, 5.941, 2.991], [9.232, 5.131, 6.035], [8.889, 9.203, 6.113], [1.783, 3.236, 3.698], [4.79, 2.991, 2.361], [5.761, 7.143, 5.099], [1.768, 7.935, 2.851], [5.607, 9.065, 7.371], [8.459, 6.421, 0.21], [3.26, 1.053, 4.571], [10.764, 11.131, 5.236], [1.876, 9.932, 4.886], [3.905, 4.492, 5.008], [3.845, 11.16, 8.608], [10.676, 4.931, 3.264], [2.757, 10.41, 2.313], [5.371, 10.355, 1.223], [5.162, 3.856, 9.409], [9.552, 0.507, 8.474], [7.581, 1.768, 10.733], [5.472, 7.865, 10.463], [0.912, 2.383, 6.183], [5.676, 5.539, 0.8], [6.765, 3.176, 4.519], [1.914, 0.421, 10.39], [10.784, 9.976, 2.19], [8.725, 1.414, 5.823], [0.7, 5.263, 8.311], [4.131, 6.616, 7.581], [10.712, 7.179, 1.369], [7.427, 0.854, 2.113], [3.056, 5.373, 2.343], [2.293, 1.465, 1.593], [7.342, 3.353, 7.333], [8.72, 3.455, 1.579], [4.683, 2.054, 6.641], [8.52, 7.912, 9.151], [6.812, 6.342, 7.329], [7.268, 8.892, 3.515], [10.564, 7.86, 4.147], [3.107, 9.348, 10.717], [6.324, 0.153, 5.067], [4.36, 9.49, 4.276], [0.96, 2.843, 9.275], [6.326, 10.49, 9.615], [0.479, 8.202, 8.397], [2.847, 3.806, 11.217], [0.891, 11.001, 7.614], [5.084, 7.523, 2.498], [2.087, 6.489, 10.137], [9.901, 1.505, 3.219], [11.096, 9.632, 10.575], [10.901, 4.698, 0.049], [8.405, 9.936, 0.394]], "Zr": [[9.55, 5.399, 1.634], [10.612, 1.046, 6.864], [6.728, 1.934, 6.01], [4.674, 9.326, 9.26], [6.829, 0.012, 0.134], [2.887, 3.329, 1.95], [2.889, 2.83, 5.466], [3.26, 11.158, 0.524], [1.461, 10.024, 9.287], [2.101, 6.894, 7.949], [1.276, 4.62, 10.277]]}}, "structure_relaxed_by_dft": {"cubic_cell_side_angstrom": 11.267, "positions_angstrom": {"Al": [[0.796, 3.591, 7.624], [5.638, 8.404, 3.888], [8.962, 1.71, 1.731], [5.536, 7.416, 6.813], [11.249, 8.308, 2.583], [10.139, 10.428, 0.578], [2.748, 9.23, 3.549], [8.853, 4.264, 7.514]], "La": [[8.111, 9.861, 8.21], [9.175, 3.502, 4.313], [8.662, 10.792, 4.219], [8.442, 7.087, 5.104], [7.009, 6.126, 9.638], [1.407, 5.797, 4.02], [5.106, 4.483, 7.216], [3.669, 6.961, 0.642], [10.428, 7.255, 10.164], [9.701, 2.468, 9.97], [3.77, 10.699, 6.313], [0.168, 8.986, 6.102], [0.98, 0.654, 3.415], [7.109, 8.003, 1.249], [5.994, 3.335, 0.181], [5.52, 5.159, 3.289], [5.168, 0.626, 3.121], [3.389, 2.065, 9.205]], "O": [[10.238, 3.098, 7.567], [2.866, 8.893, 8.07], [1.572, 6.932, 6.043], [10.031, 0.929, 0.551], [8.834, 4.732, 9.201], [2.657, 3.755, 7.409], [4.755, 1.245, 11.227], [7.996, 5.852, 3.048], [9.236, 5.121, 6.036], [8.91, 9.203, 6.121], [1.786, 3.242, 3.711], [4.789, 2.989, 2.337], [5.764, 7.14, 5.087], [1.768, 7.945, 2.834], [5.616, 9.071, 7.357], [8.445, 6.41, 0.224], [3.268, 1.068, 4.572], [10.776, 11.147, 5.235], [1.881, 9.938, 4.881], [3.927, 4.485, 5.025], [3.908, 11.159, 8.602], [10.689, 4.891, 3.243], [2.745, 10.425, 2.312], [5.37, 10.35, 1.25], [5.14, 3.842, 9.394], [9.552, 0.511, 8.482], [7.59, 1.766, 10.721], [5.472, 7.852, 10.47], [0.901, 2.402, 6.188], [5.688, 5.532, 0.802], [6.723, 3.153, 4.53], [1.933, 0.419, 10.381], [10.771, 9.983, 2.208], [8.707, 1.402, 5.84], [0.688, 5.27, 8.313], [4.158, 6.641, 7.621], [10.689, 7.187, 1.37], [7.419, 0.867, 2.102], [3.067, 5.377, 2.356], [2.294, 1.476, 1.58], [7.337, 3.359, 7.332], [8.713, 3.448, 1.532], [4.663, 2.062, 6.675], [8.518, 7.932, 9.185], [6.837, 6.352, 7.306], [7.285, 8.884, 3.511], [10.583, 7.838, 4.151], [3.105, 9.352, 10.709], [6.297, 0.136, 5.096], [4.359, 9.483, 4.265], [0.962, 2.84, 9.267], [6.337, 10.432, 9.647], [0.48, 8.198, 8.39], [2.862, 3.818, 11.222], [0.883, 11.016, 7.628], [5.096, 7.534, 2.482], [2.08, 6.489, 10.133], [9.886, 1.522, 3.225], [11.096, 9.629, 10.589], [10.908, 4.696, 0.05], [8.397, 9.949, 0.417]], "Zr": [[9.553, 5.38, 1.624], [10.619, 1.057, 6.869], [6.713, 1.918, 6.034], [4.66, 9.31, 9.246], [6.801, 0.025, 0.135], [2.879, 3.342, 1.954], [2.886, 2.842, 5.476], [3.262, 11.159, 0.528], [1.442, 10.021, 9.297], [2.105, 6.897, 7.951], [1.284, 4.611, 10.272]]}}, "run_times": ["melt and quench on the learned potential PET-MAD-S 1.6 (with VASP's single points, to correct its pressure), 6 runs (98 to 101 atoms): 6,101 to 9,635 s each on 4 vCPUs (AMD EPYC).", "r²SCAN+rVV10 relaxation in VASP, 6 runs (98 to 101 atoms): 407 to 1,795 s each on 16 vCPUs (AMD EPYC, Intel Xeon).", "r²SCAN response to a field in VASP, 4 runs (98 to 101 atoms): 1,779 to 4,041 s each on 16 vCPUs (AMD EPYC, Intel Xeon).", "r²SCAN+rVV10 force constants in VASP, 4 runs (98 to 101 atoms): 794 to 1,598 s each on 16 vCPUs (AMD EPYC, Intel Xeon).", "r²SCAN+rVV10 elastic constants in VASP, 6 runs (98 to 101 atoms): 1,569 to 2,097 s each on 16 vCPUs (AMD EPYC, Intel Xeon).", "HSE06 levels in VASP, 4 runs (98 to 101 atoms): 339 to 646 s each on 16 vCPUs (AMD EPYC, Intel Xeon).", "r²SCAN optical spectrum in VASP, 4 runs (98 to 101 atoms): 1,279 to 1,705 s each on 16 vCPUs (AMD EPYC)."]}